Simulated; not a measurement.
{"series": "The close-packed steps (A and B in turn) on Ru(0001)", "what_changes": "the terraces' width", "about": "These values are gathered from the members' own records, and the series may have further members that aren't given here. A pair of members is compared in the methods that have both. The methods disagree on it if two put it in opposite orders, each by more than any stated margin, and it's otherwise too close to tell if one is within that margin. Signs are counted likewise. A percentage is null where the mean size is within the margin. Agreement between methods doesn't show that they're right.", "quantities": [{"quantity": "the step's energy, in meV/Å", "methods_and_checks": ["Single points in VASP on PBEsol's structures, each stretched to the method's own bulk lattice, at 0 K and with no reconstruction. The slabs are about 18 Å thick, with 0.3 eV of smearing. The method missed our check against 13 measured step energies: r²SCAN+rVV10 was within 20% on Cu, Ag, Pt and Pb, but far off on TiN(111) and Nb(110). Its dipoles were 28% and 76% under two measured ones."], "members": [{"member": "4.7 Å, on (01-14)", "r²SCAN+rVV10": 236.9, "PBEsol": 237.6, "RPBE": 193.7, "LDA": 248.3}, {"member": "7.0 Å, on (01-16)", "r²SCAN+rVV10": 230.7, "PBEsol": 231.8, "RPBE": 188.7, "LDA": 242.8}, {"member": "10.5 Å, on (01-19)", "r²SCAN+rVV10": 229.4, "PBEsol": 230.3, "RPBE": 187.3, "LDA": 241.2}, {"member": "14.0 Å, on (0 1 -1 12)", "note": "A numerical check moves PBEsol's 617 meV by 69 meV, so the values may be off by about as much.", "r²SCAN+rVV10": 229.5, "PBEsol": 229.8, "RPBE": 187.4, "LDA": 241.0}], "agreement": {"margin": 3.0, "all methods": {"on_each_member's_sign": {"agree": 4, "disagree": 0}, "on_each_pair's_order": {"agree": 3, "disagree": 0, "too_close_to_tell": 3}}, "PBEsol against r²SCAN+rVV10": {"on_each_member's_sign": {"agree": 4, "disagree": 0}, "on_each_pair's_order": {"agree": 3, "disagree": 0, "too_close_to_tell": 3}, "mean_difference": 0.75, "mean_absolute_difference_as_percent_of_the_mean_size": 0.3, "mean_absolute_difference_in_changes_between_members_as_percent_of_their_mean_size": 11.0}, "RPBE against r²SCAN+rVV10": {"on_each_member's_sign": {"agree": 4, "disagree": 0}, "on_each_pair's_order": {"agree": 3, "disagree": 0, "too_close_to_tell": 3}, "mean_difference": -42.4, "mean_absolute_difference_as_percent_of_the_mean_size": 18.3, "mean_absolute_difference_in_changes_between_members_as_percent_of_their_mean_size": 15.2}, "LDA against r²SCAN+rVV10": {"on_each_member's_sign": {"agree": 4, "disagree": 0}, "on_each_pair's_order": {"agree": 3, "disagree": 0, "too_close_to_tell": 3}, "mean_difference": 11.7, "mean_absolute_difference_as_percent_of_the_mean_size": 5.1, "mean_absolute_difference_in_changes_between_members_as_percent_of_their_mean_size": 10.1}}}, {"quantity": "the step's dipole, in debye for each period", "methods_and_checks": ["Single points in VASP on PBEsol's structures, each stretched to the method's own bulk lattice, at 0 K and with no reconstruction. The slabs are about 18 Å thick, with 0.3 eV of smearing. The method missed our check against 13 measured step energies: r²SCAN+rVV10 was within 20% on Cu, Ag, Pt and Pb, but far off on TiN(111) and Nb(110). Its dipoles were 28% and 76% under two measured ones."], "members": [{"member": "4.7 Å, on (01-14)", "r²SCAN+rVV10": 0.191, "PBEsol": 0.187, "RPBE": 0.176, "LDA": 0.182}, {"member": "7.0 Å, on (01-16)", "r²SCAN+rVV10": 0.207, "PBEsol": 0.202, "RPBE": 0.188, "LDA": 0.196}, {"member": "10.5 Å, on (01-19)", "r²SCAN+rVV10": 0.204, "PBEsol": 0.199, "RPBE": 0.183, "LDA": 0.193}, {"member": "14.0 Å, on (0 1 -1 12)", "note": "A numerical check moves PBEsol's 617 meV by 69 meV, so the values may be off by about as much.", "r²SCAN+rVV10": 0.202, "PBEsol": 0.197, "RPBE": 0.181, "LDA": 0.191}], "agreement": {"margin": 0.02, "all methods": {"on_each_member's_sign": {"agree": 4, "disagree": 0}, "on_each_pair's_order": {"agree": 0, "disagree": 0, "too_close_to_tell": 6}}, "PBEsol against r²SCAN+rVV10": {"on_each_member's_sign": {"agree": 4, "disagree": 0}, "on_each_pair's_order": {"agree": 0, "disagree": 0, "too_close_to_tell": 6}, "mean_difference": -0.00475, "mean_absolute_difference_as_percent_of_the_mean_size": 2.4, "mean_absolute_difference_in_changes_between_members_as_percent_of_their_mean_size": null}, "RPBE against r²SCAN+rVV10": {"on_each_member's_sign": {"agree": 4, "disagree": 0}, "on_each_pair's_order": {"agree": 0, "disagree": 0, "too_close_to_tell": 6}, "mean_difference": -0.019, "mean_absolute_difference_as_percent_of_the_mean_size": 9.5, "mean_absolute_difference_in_changes_between_members_as_percent_of_their_mean_size": null}, "LDA against r²SCAN+rVV10": {"on_each_member's_sign": {"agree": 4, "disagree": 0}, "on_each_pair's_order": {"agree": 0, "disagree": 0, "too_close_to_tell": 6}, "mean_difference": -0.0105, "mean_absolute_difference_as_percent_of_the_mean_size": 5.2, "mean_absolute_difference_in_changes_between_members_as_percent_of_their_mean_size": null}}}]}